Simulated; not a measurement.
{"formula": "YMg2Rh", "space_group": "Cmcm", "property": "Bader charges", "method": {"name": "r²SCAN, with Bader's analysis of the density", "program": "our DFT code", "known_error": "In our tests on over 100 crystals, our DFT code's and VASP's mean charges of an element differed by 0.01 e in the median, and by about 0.3 e at most, in perchlorates, where our DFT code's match a calculation with all the electrons."}, "notes": ["A Bader charge is not an oxidation state: in a salt it's usually smaller, and in an alloy it also counts how the atoms share the space.", "Our own script averages the atoms' charges, and gives any maximum of the density on a bond between two like atoms of a non-metal or metalloid to those atoms.", "Electrons between the atoms, as in an electride, count as an atom's unless the density has a maximum there."], "values": {"mean_charges_e": {"Y": 1.46, "Mg": 1.09, "Rh": -3.65}, "mean_basin_volumes_Å3": {"Y": 18.8, "Mg": 11.1, "Rh": 44.5}}, "structure": {"cell": {"a": 4.085, "b": 9.999, "c": 8.377}, "sites": [["Y", "4c", 0, 0.0628, 0.25], ["Mg", "8f", 0, 0.3464, 0.0564], ["Rh", "4c", 0, 0.766, 0.25]], "relaxed_in": "r²SCAN", "starting_structure": "a calculated one from the Alexandria database"}, "ground_state": {"method": "r²SCAN", "program": "our DFT code", "energy_above_hull_meV_per_atom": 22, "magnetic_order": "none"}, "run_times": {"this_property": ["Our DFT code, r²SCAN single point with Bader charges (8 atoms, 576 k-points): 23 s on 4 vCPUs (AMD EPYC)."]}}